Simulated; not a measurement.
{"formula": "KLiRhCl6", "space_group": "P312", "property": "band gap", "method": {"name": "HSE06, without phonons or spin–orbit coupling", "program": "dft", "known_error": "In our one test on a magnet of a 4d or 5d metal HSE06's gap was about 2 eV wider than the measured one, and in 44 magnetic insulators of 3d metals it missed by 0.7 eV on average."}, "notes": ["The least direct gap is taken within one spin.", "HSE06's band edges were sought on its k-mesh, at points where the ground state's bands lie at or near their edges, and where its own levels pointed to a narrower gap. So a place that symmetry doesn't fix is usually taken from those bands, and is only rough.", "An atomic sphere holds only a third to three quarters of a 4d or 5d ion's spin.", "Coordinates of k are in the reciprocal axes of the conventional cell.", "The remaining notes are on the crystal's structure and ground state.", "Without a U, r²SCAN+rVV10 can turn an insulating oxide or halide with moments into a metal.", "r²SCAN+rVV10 can give a metal moments that are too large, or that the real one lacks, and can choose the wrong order."], "caution": "The crystal's structure or ground state is in some doubt; see the notes after the results.", "values": {"band_gap_eV": 1.27, "gap_type": "indirect", "least_direct_gap_eV": 1.37, "least_direct_gap_at": "near k = (0.48, −0.08, 0.43)", "sizes_of_the_largest_moments_within_atomic_spheres_μB": {"Rh": 0.65}}, "structure": {"cell": {"a": 6.248, "c": 6.82}, "sites": [["K", "1a", 0, 0, 0], ["Li", "1d", "1/3", "2/3", 0.5], ["Rh", "1f", "2/3", "1/3", 0.5], ["Cl", "6l", 0.3754, 0.0206, 0.302]], "relaxed_in": "r²SCAN+rVV10", "starting_structure": "a calculated one from the Alexandria database"}, "ground_state": {"method": "r²SCAN+rVV10", "program": "dft", "energy_above_hull_meV_per_atom": 72, "band_gap_eV": 0.0, "magnetic_order": "ferromagnetic", "kind_of_order_is_decided_in_this_method": false}, "notes_on_the_results": {"notes": ["Both edges belong to the minority spin.", "The structure was relaxed as a metal's, since r²SCAN+rVV10 leaves it no gap.", "The remaining notes are on the crystal's structure and ground state.", "The magnetic order is undecided, since the lowest states are too close to rank with confidence.", "A distortion to a lower symmetry strains the crystal by up to 1.0% and shifts atoms by up to 0.06 Å, which is averaged out in the structure that is given.", "The ground state leaves out spin–orbit coupling, which is strong on Rh, and can change or remove the moments, and with them the order and any gap."]}, "run_times": {"this_property": ["HSE06 single point with band energies, 3 runs (9 atoms, 63 k-points, spin-polarised): from 26 s (bands at 10 k-points) to 56 s (bands at 7 k-points) on 16 vCPUs, summing to 1.9 min."]}}